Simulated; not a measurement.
{"formula": "K5Se3", "space_group": "I4/m", "property": "spin–orbit splittings at the band edges", "method": {"name": "r²SCAN with spin–orbit coupling", "program": "dft", "known_error": "In our tests on 11 semiconductors with no atom heavier than tellurium, r²SCAN's split-off energies were typically 5% under the measured ones (in Carrier and Wei, arXiv:cond-mat/0403409), while its gaps are usually too narrow, and its spin splittings have had only one test against measurement (Sakano et al., arXiv:1205.3005)."}, "notes": ["The bands, and so the gap, were made self-consistent with spin–orbit coupling, with no atom moved.", "The crystal has an inversion, which with time reversal keeps every level twofold, so no band's spins are split.", "Coordinates of k are in the reciprocal axes of the conventional cell."], "caution": "The crystal's structure or ground state is in some doubt; see the notes after the results.", "structure": {"cell": {"a": 12.796, "c": 6}, "sites": [["K", "4d", 0, 0.5, 0.25], ["K", "8h", 0.0884, 0.2165, 0], ["K", "8h", 0.2752, 0.4075, 0], ["Se", "4e", 0, 0, 0.2979], ["Se", "8h", 0.1545, 0.6562, 0]], "relaxed_in": "r²SCAN+rVV10", "starting_structure": "a calculated one from the Materials Project"}, "values": {"r²SCAN_gap_without_the_coupling_eV": 0.92, "r²SCAN_gap_with_the_coupling_eV": 0.88, "valence_top_at": "zone-boundary point k = (1, 0, 0)", "conduction_bottom_at": "near k = (0.17, 0, 0.5)", "valence_spin_splitting_meV": 0, "valence_spin_splitting_coefficient_α_eV_Å": 0, "conduction_spin_splitting_meV": 0, "conduction_spin_splitting_coefficient_α_eV_Å": 0}, "ground_state": {"method": "r²SCAN+rVV10", "program": "dft", "energy_above_hull_meV_per_atom": 0, "magnetic_order": "none"}, "notes_on_the_results": {"notes": ["Without the coupling, the valence edge at the zone-boundary point k = (1, 0, 0) has three levels within 181 meV. With it, the second pair of levels there lies 169 meV lower than the first, and the third 263 meV lower. The closest fit to one threefold level has a split-off energy of 127 meV. That doesn't count as a value, since without the coupling another level lies only 120 meV beyond them, and may be among those pairs.", "Without the coupling, the conduction edge isn't a threefold level that lies clear of the other bands, so it gets no split-off energy.", "The remaining notes are on the crystal's structure and ground state.", "At its size, the gap in r²SCAN+rVV10 is typically 20 to 40% too narrow, by our tests, and can be under half the real one."]}, "run_times": {"this_property": ["r²SCAN single point, 2 runs (16 atoms): 19 s (24 k-points) and 31 s (81 k-points) on 4 vCPUs (Intel Xeon).", "r²SCAN single point with band energies (16 atoms, 24 k-points, bands at 39 k-points): 11 s on 16 vCPUs (Intel Xeon).", "r²SCAN single point with band energies, 2 runs (16 atoms, 24 k-points): 21 s (bands at 15 k-points) and 26 s (bands at 23 k-points) on 4 vCPUs (Intel Xeon).", "r²SCAN+SOC single point with band energies (16 atoms, 24 k-points, with a search for the band edges over many further k-points): 29 s on 16 vCPUs (Intel Xeon).", "Together these used 17 vCPU-minutes."]}}